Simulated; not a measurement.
{"formula": "HgAlTeI", "space_group": "P3m1", "property": "orbital make-up of the electronic states", "method": {"name": "r²SCAN+rVV10, with Löwdin's projections of the states", "program": "our DFT code", "known_error": "In our tests on 61 crystals, our DFT code and VASP agreed within 0.05 eV on a centre and 1 point on a share nine times in ten, but another choice of orbitals often changes a share by 10 to 60% of itself, and typically moves a centre by 0.1 eV, or by 0.3 for an early metal's d and 0.7 for a metal's p."}, "notes": ["Our DFT code projects the states on free atoms' orbitals, made orthogonal by Löwdin's method, and our own script averages over energy, so counts and shares are approximate.", "A shell's centre is the mean energy of the middle 80% of its filled states, over all its element's atoms, and its marks are the means around their 10% and 90% points. Its count includes its share of the bonds, so a formally empty shell has one too.", "Energies are from the valence-band top, and states are counted down to −17 eV. A shell may have gaps between its marks, so its centre is a mean and needn't be a level. Weight in a distant band can pull a mark far out, and the centre too.", "The shares of the highest filled and the lowest empty state are means over any states that are degenerate with them. Those within 0.3 eV can differ, since a flatter band nearby can outweigh that state.", "These states are calculated without spin–orbit coupling, which would split Hg 5d, I 5p and Te 5p.", "The remaining notes are on the crystal's structure and ground state.", "The gap in r²SCAN+rVV10 is typically 20 to 30% too narrow, by our tests.", "With spin–orbit coupling a gap in r²SCAN+rVV10 is usually too narrow, so it needn't be nearer the real one than the gap without."], "caution": "Some of these results are doubtful; see the notes after them.", "structure": {"cell": {"a": 4.113, "c": 9.678}, "sites": [["Hg", "1a", 0, 0, 0], ["Al", "1b", "1/3", "2/3", 0.4424], ["Te", "1c", "2/3", "1/3", 0.3167], ["I", "1b", "1/3", "2/3", 0.6981]], "relaxed_in": "r²SCAN+rVV10", "starting_structure": "a calculated one from the Alexandria database"}, "values": {"filled_shells": {"Hg 5d": {"electrons_per_atom": 10.0, "centre_eV": -4.61, "lower_mark_eV": -4.7, "upper_mark_eV": -4.5}, "Al 3p": {"electrons_per_atom": 1.8, "centre_eV": null, "lower_mark_eV": null, "upper_mark_eV": -1.5}, "Te 5s": {"electrons_per_atom": 1.7, "centre_eV": -10.97, "lower_mark_eV": -11.7, "upper_mark_eV": -6.6}, "Te 5p": {"electrons_per_atom": 4.4, "centre_eV": -2.53, "lower_mark_eV": -5.2, "upper_mark_eV": -0.8}, "I 5p": {"electrons_per_atom": 5.3, "centre_eV": -1.66, "lower_mark_eV": -3.8, "upper_mark_eV": -0.3}}, "shares_within_0.3_eV_of_the_valence_band_top_percent": {"I 5p": 66, "Te 5p": 11, "Al 3p": 1, "the rest": 21}, "shares_within_0.3_eV_of_the_conduction_band_bottom_percent": {"Al 3p": 18, "Te 5p": 17, "I 5p": 6, "Te 5s": 4, "the rest": 55}, "shares_of_the_highest_filled_state_percent": {"I 5p": 88, "Te 5p": 10, "Al 3p": 1, "the rest": 1}, "shares_of_the_lowest_empty_state_percent": {"Al 3p": 21, "Te 5p": 18, "Te 5s": 8, "I 5p": 4, "the rest": 49}}, "ground_state": {"method": "r²SCAN+rVV10", "program": "our DFT code", "energy_above_hull_meV_per_atom": 82, "magnetic_order": "none"}, "notes_on_the_results": {"notes": ["Part of Al 3p lies far down, among the s bands, which pull its lower mark down to −11.6 eV, and can pull its centre too, which comes out at −4.83 eV, so neither is given as a value.", "The rest of the states lies in shells that aren't named, such as most elements' outer s, or in no orbital, as between the atoms. At the conduction-band bottom it is so large that the named shells are a poor description. Most metals' empty p shells aren't projected on, so their neighbours' counts and shares take in part of that weight.", "The remaining notes are on the crystal's structure and ground state.", "The crystal's relaxation moved far from the starting structure.", "The crystal's relaxation began in space group Cm with 4 atoms in the primitive cell, and ended within 0.03 Å of the higher symmetry of space group P3m1."]}, "run_times": {"this_property": ["Our DFT code, r²SCAN+rVV10 single point with density of states (4 atoms, 147 k-points, 1,536-point k-mesh for the density of states): 40 s on 16 vCPUs (Intel Xeon)."]}}